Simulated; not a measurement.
{"subject": "A step of wet etching: the Mo–O bond of MoO₂(OH)–OMoO₂OH, attacked in water by HO₂⁻, keeping its O–O bond, with 3 further water molecules", "context": "The cluster is a free molecule that stands for one site of MoO₃, as on the metal in an oxidising bath, with no lattice to hold it. A metal starts with at most four neighbours here, fewer than it has in many solids, and so may react far more easily than its film. Its levels include its uptake of water, which is taken to be fast, so they aren't like for like with a nonmetal's. It can take up only the case's own few waters, which it shares with any second metal, so it may still have too few. The etchant is met in the SC-1 clean. Clusters and etchants are crossed systematically, so this needn't be a workable etch, and one step's rate isn't a film's etch rate.", "cluster_smiles": "[O]=[Mo](=[O])([OH])[O:2][Mo:1](=[O])(=[O])[OH]", "etchant_smiles": "[O-:3]O", "numbered_atoms": "1 is the centre, 2 leaves it, and 3 or an atom like it attacks. Protons on N, O, S and halogens are free to move, so the names are of the starting forms.", "total_charge": -1, "method": {"search": "A learned potential (OrbMol-v2), with a correction for the solvent that we fitted to DFT, searched at random for the complexes, intermediates and saddles, with protons passing directly or by way of the other molecules. It kept only paths on which the named etchant breaks the named bond, though a water may bind the centre too, and which leave the cluster's other bonds whole. So an attack by another of the molecules, on another bond or on a capping group may be faster. It also left out structures with a further bridge to a metal, which can be much lower. Most of that search ran on a quicker network that we taught to copy the potential, which then refined the lowest. A second search tried more of the waters on each metal, and other ways of sharing them and their protons, at the minima and saddles of the likelier paths, and a third did so again at those that then seemed to decide the barrier. DFT converged those that seemed clearly lower, and ωB97M-V chose among them. B3LYP-D4 binds each of a metal's ligands about 10 kJ/mol more weakly than ωB97M-V. That, and its liking for H₃O⁺, were then allowed for in choosing those forms, the paths and the side wells. All structures are closed shells, so no path by way of radicals, or of the solid's own electrons and holes, was searched.", "structures_and_vibrations": "B3LYP-D4 in PySCF, in a C-PCM continuum of water with SMD's radii (but at least 2 Å for metals), then converged the lowest candidates, followed each saddle downhill to both its ends by relaxations in short steps, and gave the vibrations, by differences of its forces. Its basis is def2-SVP on H to F, and def2-TZVP on heavier atoms without the main groups' f functions, with diffuse functions on N, chalcogens and halogens. Every structure, vibration and energy here is from DFT or beyond. ", "energies": "Final energies are single points by PySCF, in the def2-TZVPD basis with density fitting, in SMD's continuum of water at 25 °C, with SMD18's radii for Br and I and at least 2 Å for each metal. Elements past Kr have def2's scalar-relativistic core potentials, and there is no other relativity, no spin–orbit coupling and no counterpoise correction. The second continuum is C-PCM, with 1.2 times the van der Waals radii (1.32 Å for H, and at least 2.4 Å for metals) and no surface tensions. The values in a vacuum are on the same structures. There most ions with two or more negative charges don't bind their last electrons, which only the basis holds in. CCSD(T) is a composite estimate of its basis limit in a vacuum, with ωB97M-V's solvation energy added: Hartree–Fock in quadruple zeta, MP2's correlation extrapolated from triple and quadruple zeta (both by PySCF), and Psi4's DLPNO-CCSD(T) less its local MP2 in triple zeta, with its normal cut-offs, but for a tight one on pairs and looser ones on triples. The bases are jun-cc-pV(n+d)Z for H, B to F and Al to Cl, cc-pwCVnZ for the d block, and aug-cc-pwCVnZ less its highest diffuse shell for the heavier p block, with core potentials from Cu on. The d block's outer cores and the heavier p block's d shells are correlated, and other cores are frozen. On 14 small reactions of ours, the local approximation was 0.014 eV (0.6% of their mean size) from canonical CCSD(T) on average, and at most 0.04 eV (3%), and bound every complex a little too weakly.", "charges_and_bond_orders": "Charges, Wiberg's bond orders (both in intrinsic atomic orbitals) and frontier levels are ωB97M-V's in SMD. Atoms are numbered by their lines in that point's own structure, and angles are in degrees.", "free_energies": "A free energy adds to each method's energy the zero-point and thermal terms of a rigid rotor and harmonic oscillator, with Grimme's free-rotor entropy for soft modes, at 1 mol/L. Each state is the lowest arrangement that was found for it, with no symmetry number or entropy of conformers, so values are for one bond. Changes of conformer and of hydrogen bonds, the moves of protons away from an intermediate's centre or within the reactants' and products' complexes, and a metal's uptake of water are all taken to be fast.", "barriers_and_rates": "The barrier is the largest rise in free energy along the path, from the separate reactants, their complex, or any intermediate that is reached before that rise's top. B3LYP-D4, with estimated thermal terms, judges which minima off the path are so reached. But where such a minimum seemed deep enough to raise the barrier, and its way in lay within about 30 kJ/mol of that top, ωB97M-V at 25 °C settles it for all methods. Every method's barrier is along the path that is lowest by ωB97M-V, which needn't be its own lowest. Rates are Eyring's, with no tunnelling or recrossing. The continuum is that of pure water at 25 °C at every temperature, which is a rough stand-in for a hot or concentrated bath, and its own entropy is counted in the energy. Bringing molecules together costs a gas's entropy here, so a barrier from the separate reactants probably grows too fast with temperature, by roughly 15 kJ/mol in 100 K, and these rates give no reliable activation energy."}, "known_errors": "These calculations missed their check against measurements, in every method. On 31 measured rates of molecules in water, ωB97M-V's barriers are 13 kJ/mol (17%) off on average, which is over a hundredfold in rate. It orders 49 of 53 clearly different pairs of molecules' rates rightly, but its differences are about as far off as the measured ones are large. Against 19 etch rates of Si, Ge and their compounds, each taken as one site's barrier, it's 27 kJ/mol (30%) off, and orders only 16 of 21 clear pairs rightly, so it doesn't predict selectivities. Its 22 activation energies are 30 kJ/mol (51%) too low on average. No molecule tested an oxidation, fluoride's attack on Si, or any bond of Si or Ge but Si–O, and nothing tested HfO₂, ZrO₂, a low-k film or any III–V compound but AlN. For metals, ωB97M-V's barriers are 15 kJ/mol (29%) too low on average for eight exchanges on dissolved Al and Ga. Against nine etch rates of metals' oxides they are 44 (54%) too low, and order only 8 of 14 clear pairs rightly. In our own tests, three new searches in place of the one, with an earlier and less thorough way of following them up, moved 102 barriers by 4 kJ/mol (6%) on average, 13 of them by over 10, and by at most 26. Converging and vibrating the structures again in a triple-zeta basis on every atom moved 21 smaller cases' barriers by 1.2 kJ/mol (1.4%) on average, and by at most 4. The forces leave out the grid's response. Adding it, on a finer grid, moved 34 structures' free energies by 0.3 kJ/mol on average (0.4% of a typical barrier), and by at most 3.", "separate_reactants": {"about": "The zero of every level is the cluster alone at 1 mol/L, and the etchant together with its waters at 1 mol/L, each in the continuum. Its metal has taken up no more water there, so the other levels include any that it then binds. The etchant's waters are arranged as in a further search, for forms with fewer hydrogen bonds, whose softer vibrations lower the free energy. ", "cluster": {"centre": "Mo6", "centre's_charge": 1.97, "centre's_neighbours": [{"atoms": "Mo6–O5", "group": "O(Mo), which leaves", "length_ang": 1.88, "bond_order": 0.76, "charge": -0.8, "hydrogen_bonds_accepted": 0}, {"atoms": "Mo6–O7", "group": "O", "length_ang": 1.697, "bond_order": 1.72, "charge": -0.62, "hydrogen_bonds_accepted": 0, "angle_from_the_leaving_atom": 110}, {"atoms": "Mo6–O8", "group": "O", "length_ang": 1.695, "bond_order": 1.73, "charge": -0.61, "hydrogen_bonds_accepted": 0, "angle_from_the_leaving_atom": 108}, {"atoms": "Mo6–O9", "group": "OH", "length_ang": 1.867, "bond_order": 0.87, "charge": -0.77, "hydrogen_bonds_accepted": 0, "angle_from_the_leaving_atom": 111}], "highest_filled_eV": -11.493, "lowest_empty_eV": -0.696, "imaginary_modes_counted_as_real_per_cm": ["28i"]}, "etchant_with_its_waters": {"molecules": "HO₂⁻ + 3 H₂O", "highest_filled_eV": -8.871, "imaginary_modes_counted_as_real_per_cm": ["54i"]}}, "mechanism": "binding first: the metal takes a new group, beside its waters or in place of one, and the bond breaks afterwards", "lowest_path_found": [{"point": "the reactants' complex", "molecules": "Mo₂O₇²⁻ + H₂O₂ + H₃O⁺ + 2 H₂O", "free_energy_at_25_C_kJ_per_mol": {"ωB97M-V": -65.3, "PBE0-D3(BJ)": -88.6, "r²SCAN-D4": -90.0, "LC-ωPBE-D3(BJ)": -67.2, "ωB97M-V in C-PCM": -88.9}, "energy_without_thermal_terms_by_ωB97M-V_kJ_per_mol": -164.1, "centre": "Mo6", "centre's_charge": 1.9, "centre's_neighbours": [{"atoms": "Mo6–O5", "group": "O(Mo), which leaves", "length_ang": 1.891, "bond_order": 0.73, "charge": -0.85, "hydrogen_bonds_accepted": 0}, {"atoms": "Mo6–O7", "group": "O", "length_ang": 1.726, "bond_order": 1.57, "charge": -0.74, "hydrogen_bonds_accepted": 0, "angle_from_the_leaving_atom": 110}, {"atoms": "Mo6–O8", "group": "O", "length_ang": 1.738, "bond_order": 1.47, "charge": -0.76, "hydrogen_bonds_accepted": 1, "angle_from_the_leaving_atom": 110}, {"atoms": "Mo6–O9", "group": "O", "length_ang": 1.755, "bond_order": 1.36, "charge": -0.78, "hydrogen_bonds_accepted": 1, "angle_from_the_leaving_atom": 109}]}, {"point": "saddle 1", "what": "Between the two ends of its descents, Mo6–O10 forms.", "unstable_mode_per_cm": "17i", "that_mode_mostly_changes": ["Mo6–O10"], "free_energy_at_25_C_kJ_per_mol": {"ωB97M-V": -56.7, "PBE0-D3(BJ)": -66.0, "r²SCAN-D4": -68.9, "LC-ωPBE-D3(BJ)": -54.4, "ωB97M-V in C-PCM": -73.4}, "energy_without_thermal_terms_by_ωB97M-V_kJ_per_mol": -152.1, "centre": "Mo6", "centre's_charge": 1.93, "centre's_neighbours": [{"atoms": "Mo6–O5", "group": "O(Mo), which leaves", "length_ang": 1.874, "bond_order": 0.8, "charge": -0.83, "hydrogen_bonds_accepted": 1}, {"atoms": "Mo6–O7", "group": "OH", "length_ang": 1.842, "bond_order": 0.97, "charge": -0.76, "hydrogen_bonds_accepted": 0, "angle_from_the_leaving_atom": 107}, {"atoms": "Mo6–O8", "group": "O", "length_ang": 1.713, "bond_order": 1.6, "charge": -0.67, "hydrogen_bonds_accepted": 1, "angle_from_the_leaving_atom": 112}, {"atoms": "Mo6–O9", "group": "O", "length_ang": 1.703, "bond_order": 1.7, "charge": -0.64, "hydrogen_bonds_accepted": 0, "angle_from_the_leaving_atom": 112}, {"atoms": "Mo6–O10", "group": "OH(O)", "length_ang": 3.24, "bond_order": 0.03, "charge": -0.45, "hydrogen_bonds_accepted": 0, "angle_from_the_leaving_atom": 66}]}, {"point": "intermediate 1", "what": "an intermediate with the bond whole, and a new group other than water on the metal", "molecules": "Mo₂H₅O₁₀⁻ + 2 H₂O", "free_energy_at_25_C_kJ_per_mol": {"ωB97M-V": -66.1, "PBE0-D3(BJ)": -63.2, "r²SCAN-D4": -76.4, "LC-ωPBE-D3(BJ)": -60.6, "ωB97M-V in C-PCM": -99.3}, "energy_without_thermal_terms_by_ωB97M-V_kJ_per_mol": -166.4, "centre": "Mo6", "centre's_charge": 1.87, "centre's_neighbours": [{"atoms": "Mo6–O5", "group": "O(Mo), which leaves", "length_ang": 1.938, "bond_order": 0.65, "charge": -0.85, "hydrogen_bonds_accepted": 1}, {"atoms": "Mo6–O7", "group": "O", "length_ang": 1.704, "bond_order": 1.71, "charge": -0.62, "hydrogen_bonds_accepted": 0, "angle_from_the_leaving_atom": 101}, {"atoms": "Mo6–O8", "group": "OH", "length_ang": 1.929, "bond_order": 0.75, "charge": -0.83, "hydrogen_bonds_accepted": 0, "angle_from_the_leaving_atom": 146}, {"atoms": "Mo6–O9", "group": "O", "length_ang": 1.706, "bond_order": 1.73, "charge": -0.61, "hydrogen_bonds_accepted": 0, "angle_from_the_leaving_atom": 99}, {"atoms": "Mo6–O10", "group": "OH(O)", "length_ang": 2.517, "bond_order": 0.13, "charge": -0.41, "hydrogen_bonds_accepted": 0, "angle_from_the_leaving_atom": 74}, {"atoms": "Mo6–O14", "group": "OH₂", "length_ang": 2.311, "bond_order": 0.21, "charge": -0.77, "hydrogen_bonds_accepted": 0, "angle_from_the_leaving_atom": 83}]}, {"point": "saddle 2", "what": "Between the two ends of its descents, H22 moves from O10 to O14.", "unstable_mode_per_cm": "413i", "that_mode_mostly_changes": ["O10–H22", "O14–H22"], "free_energy_at_25_C_kJ_per_mol": {"ωB97M-V": -49.6, "PBE0-D3(BJ)": -60.6, "r²SCAN-D4": -73.0, "LC-ωPBE-D3(BJ)": -49.9, "ωB97M-V in C-PCM": -75.1}, "energy_without_thermal_terms_by_ωB97M-V_kJ_per_mol": -140.0, "centre": "Mo6", "centre's_charge": 1.9, "centre's_neighbours": [{"atoms": "Mo6–O5", "group": "O(Mo), which leaves", "length_ang": 1.917, "bond_order": 0.7, "charge": -0.85, "hydrogen_bonds_accepted": 1}, {"atoms": "Mo6–O7", "group": "O", "length_ang": 1.711, "bond_order": 1.71, "charge": -0.62, "hydrogen_bonds_accepted": 0, "angle_from_the_leaving_atom": 98}, {"atoms": "Mo6–O8", "group": "O", "length_ang": 1.701, "bond_order": 1.71, "charge": -0.63, "hydrogen_bonds_accepted": 0, "angle_from_the_leaving_atom": 108}, {"atoms": "Mo6–O9", "group": "OH", "length_ang": 1.931, "bond_order": 0.73, "charge": -0.81, "hydrogen_bonds_accepted": 1, "angle_from_the_leaving_atom": 134}, {"atoms": "Mo6–O10", "group": "O(O)", "length_ang": 2.229, "bond_order": 0.29, "charge": -0.49, "hydrogen_bonds_accepted": 1, "angle_from_the_leaving_atom": 78}], "other_changing_bonds": [{"atoms": "O10–H22", "length_ang": 1.257, "bond_order": 0.37}, {"atoms": "O14–H22", "length_ang": 1.164, "bond_order": 0.47}]}, {"point": "intermediate 2", "what": "an intermediate with the bond whole, and a new group other than water on the metal", "molecules": "Mo₂O₈²⁻ + H₃O⁺ + 3 H₂O", "free_energy_at_25_C_kJ_per_mol": {"ωB97M-V": -83.6, "PBE0-D3(BJ)": -104.8, "r²SCAN-D4": -114.0, "LC-ωPBE-D3(BJ)": -83.2, "ωB97M-V in C-PCM": -115.8}, "energy_without_thermal_terms_by_ωB97M-V_kJ_per_mol": -181.0, "centre": "Mo6", "centre's_charge": 1.89, "centre's_neighbours": [{"atoms": "Mo6–O5", "group": "O(Mo), which leaves", "length_ang": 1.902, "bond_order": 0.73, "charge": -0.84, "hydrogen_bonds_accepted": 0}, {"atoms": "Mo6–O7", "group": "O", "length_ang": 1.709, "bond_order": 1.67, "charge": -0.66, "hydrogen_bonds_accepted": 0, "angle_from_the_leaving_atom": 104}, {"atoms": "Mo6–O8", "group": "O", "length_ang": 1.725, "bond_order": 1.56, "charge": -0.69, "hydrogen_bonds_accepted": 1, "angle_from_the_leaving_atom": 104}, {"atoms": "Mo6–O10", "group": "O(O)", "length_ang": 1.958, "bond_order": 0.64, "charge": -0.45, "hydrogen_bonds_accepted": 1, "angle_from_the_leaving_atom": 132}, {"atoms": "Mo6–O11", "group": "O(O)", "length_ang": 1.992, "bond_order": 0.55, "charge": -0.48, "hydrogen_bonds_accepted": 1, "angle_from_the_leaving_atom": 89}]}, {"point": "saddle 3", "what": "Between the two ends of its descents, Mo6–O5 breaks.", "unstable_mode_per_cm": "70i", "that_mode_mostly_changes": ["O5–Mo6"], "free_energy_at_25_C_kJ_per_mol": {"ωB97M-V": -33.0, "PBE0-D3(BJ)": -34.1, "r²SCAN-D4": -51.3, "LC-ωPBE-D3(BJ)": -27.6, "ωB97M-V in C-PCM": -63.0}, "energy_without_thermal_terms_by_ωB97M-V_kJ_per_mol": -130.9, "centre": "Mo6", "centre's_charge": 1.88, "centre's_neighbours": [{"atoms": "Mo6–O5", "group": "O(Mo), which leaves", "length_ang": 2.913, "bond_order": 0.06, "charge": -0.81, "hydrogen_bonds_accepted": 2}, {"atoms": "Mo6–O7", "group": "OH", "length_ang": 1.907, "bond_order": 0.76, "charge": -0.8, "hydrogen_bonds_accepted": 1, "angle_from_the_leaving_atom": 75}, {"atoms": "Mo6–O8", "group": "O", "length_ang": 1.703, "bond_order": 1.71, "charge": -0.62, "hydrogen_bonds_accepted": 0, "angle_from_the_leaving_atom": 172}, {"atoms": "Mo6–O9", "group": "O", "length_ang": 1.702, "bond_order": 1.76, "charge": -0.6, "hydrogen_bonds_accepted": 0, "angle_from_the_leaving_atom": 81}, {"atoms": "Mo6–O10", "group": "O(O)", "length_ang": 1.96, "bond_order": 0.67, "charge": -0.49, "hydrogen_bonds_accepted": 0, "angle_from_the_leaving_atom": 69}, {"atoms": "Mo6–O14", "group": "OH₂", "length_ang": 2.325, "bond_order": 0.2, "charge": -0.75, "hydrogen_bonds_accepted": 0, "angle_from_the_leaving_atom": 85}]}, {"point": "the products' complex", "molecules": "MoHO₅⁻ + MoHO₄⁻ + H₃O⁺ + 2 H₂O", "free_energy_at_25_C_kJ_per_mol": {"ωB97M-V": -58.4, "PBE0-D3(BJ)": -77.0, "r²SCAN-D4": -89.3, "LC-ωPBE-D3(BJ)": -57.8, "ωB97M-V in C-PCM": -79.6}, "energy_without_thermal_terms_by_ωB97M-V_kJ_per_mol": -151.4, "centre": "Mo6", "centre's_charge": 1.91, "centre's_neighbours": [{"atoms": "Mo6–O5", "group": "O(Mo), which leaves", "length_ang": 3.986, "bond_order": 0, "charge": -0.77, "hydrogen_bonds_accepted": 2}, {"atoms": "Mo6–O7", "group": "O", "length_ang": 1.742, "bond_order": 1.45, "charge": -0.72, "hydrogen_bonds_accepted": 1}, {"atoms": "Mo6–O8", "group": "O", "length_ang": 1.704, "bond_order": 1.69, "charge": -0.65, "hydrogen_bonds_accepted": 0}, {"atoms": "Mo6–O9", "group": "OH", "length_ang": 1.889, "bond_order": 0.82, "charge": -0.81, "hydrogen_bonds_accepted": 0}, {"atoms": "Mo6–O10", "group": "O(O)", "length_ang": 1.953, "bond_order": 0.65, "charge": -0.45, "hydrogen_bonds_accepted": 1}, {"atoms": "Mo6–O11", "group": "O(O)", "length_ang": 1.998, "bond_order": 0.54, "charge": -0.47, "hydrogen_bonds_accepted": 1}]}], "barrier": {"at_25_C_kJ_per_mol": {"ωB97M-V": 50.6, "PBE0-D3(BJ)": 70.7, "r²SCAN-D4": 62.7, "LC-ωPBE-D3(BJ)": 55.5, "ωB97M-V in C-PCM": 52.9}, "range_over_the_methods_kJ_per_mol": 20.1, "that_range_as_percent_of_ωB97M-V's_barrier": 40, "by_ωB97M-V_it_runs": "from intermediate 2 to saddle 3", "its_parts_by_ωB97M-V_kJ_per_mol": {"energy_in_a_vacuum": 70.9, "the_continuum": -20.8, "zero_point_energy": -0.7, "thermal_enthalpy": -0.1, "minus_T_times_entropy": 1.3}, "the_same_rise_by_the_structures'_B3LYP-D4_kJ_per_mol": 65.4}, "rates": [{"celsius": 25, "barrier_by_ωB97M-V_kJ_per_mol": 50.6, "log10_of_the_rate_per_second_with_1_mol_per_L_of_etchant": {"ωB97M-V": 3.9, "PBE0-D3(BJ)": 0.4, "r²SCAN-D4": 1.8, "LC-ωPBE-D3(BJ)": 3.1, "ωB97M-V in C-PCM": 3.5}}, {"celsius": 80, "barrier_by_ωB97M-V_kJ_per_mol": 50.5, "log10_of_the_rate_per_second_with_1_mol_per_L_of_etchant": {"ωB97M-V": 5.4, "PBE0-D3(BJ)": 2.4, "r²SCAN-D4": 3.6, "LC-ωPBE-D3(BJ)": 4.7, "ωB97M-V in C-PCM": 5.1}}], "net_reaction": {"about": "That bond's reaction with the neutral reagent, between separate molecules in the continuum with no explicit water, each at 1 mol/L but for water, which is pure. Against eight measured equilibria, ωB97M-V's net reactions are 28 kJ/mol (109%) too favourable for the four in which HF replaces a borate's OH, and 6 (47%) off on average for the rest.", "smiles": "OO + [O]=[Mo](=[O])([OH])[O][Mo](=[O])(=[O])[OH] >> [O]=[Mo](=[O])([OH])[OH] + [O]=[Mo](=[O])([OH])[O]O", "free_energy_at_25_C_kJ_per_mol": {"ωB97M-V": 16.4, "PBE0-D3(BJ)": 19.3, "r²SCAN-D4": 7.5, "LC-ωPBE-D3(BJ)": 24.3, "CCSD(T)": 25.4, "ωB97M-V in C-PCM": 11.2}, "energy_without_thermal_terms_by_ωB97M-V_kJ_per_mol": 22.4}, "other_saddles_or_held_points": {"about": "These are the structures' own B3LYP-D4 energies, with no thermal terms, above the reactants' complex. None is on the paths above.", "list": [{"between": ["the products' complex", "an intermediate with the bond whole, and a new group other than water on the metal"], "is_a_saddle": true, "energy_kJ_per_mol": 68.7, "changing_bonds_ang": ["O–Mo 3.19"]}, {"between": ["the products' complex", "intermediate 1"], "is_a_saddle": true, "energy_kJ_per_mol": 70.6, "changing_bonds_ang": ["O–Mo 2.73"]}, {"between": ["intermediate 2", "an intermediate with the bond whole, and a new group other than water on the metal"], "is_a_saddle": true, "energy_kJ_per_mol": 71.1, "changing_bonds_ang": ["O–H 1.26", "O–H 1.16"]}, {"between": ["the reactants' complex", "intermediate 2"], "is_a_saddle": true, "energy_kJ_per_mol": 73.1, "changing_bonds_ang": ["Mo–O 2.19", "O–H 1.20", "O–H 1.22"]}, {"between": ["the reactants' complex", "the products' complex"], "is_a_saddle": true, "energy_kJ_per_mol": 78.4, "changing_bonds_ang": ["O–Mo 2.25", "Mo–O 2.07", "O–H 1.59", "O–H 1.15", "O–H 1.28"]}]}, "starts_in_the_search": 14100, "doubts": ["Some of these results are doubtful; see the notes after them."], "series": ["MO₂(OH)–OMO₂OH, in which what changes is the element M", "MoO₂(OH)–OMoO₂OH with each etchant"], "structures_ang": {"the separate cluster": ["O 0.013 0.832 -2.370", "Mo 0.244 -0.690 -1.662", "O 1.974 -1.318 -1.981", "O -0.847 -1.778 -2.377", "O -0.124 -0.597 0.179", "Mo -0.273 0.577 1.640", "O 0.750 1.913 1.423", "O 0.221 -0.248 3.037", "O -2.016 1.222 1.820", "H 2.702 -0.685 -2.125", "H -2.645 0.774 2.417"], "the reactants' complex": ["O -1.143 -0.432 -2.735", "Mo -0.055 -1.414 -1.806", "O 1.406 -0.489 -1.483", "O 0.351 -2.827 -2.709", "O -0.868 -1.928 -0.178", "Mo -1.852 -1.326 1.321", "O -2.726 -2.643 2.015", "O -2.974 -0.091 0.837", "O -0.750 -0.672 2.520", "O 0.351 2.363 -0.093", "O 1.227 2.186 -1.220", "O -1.980 1.683 -1.065", "O 2.869 -0.633 0.780", "O 1.167 0.910 1.878", "H 2.854 -1.525 1.163", "H -0.567 2.120 -0.456", "H 1.306 1.195 -1.302", "H 1.886 0.276 1.486", "H -2.396 1.131 -0.364", "H -1.742 1.030 -1.758", "H 2.419 -0.714 -0.098", "H 0.829 1.485 1.103", "H 0.389 0.315 2.166"], "saddle 1": ["O 2.773 1.604 1.609", "Mo 1.589 0.424 1.186", "O 2.156 -0.509 -0.178", "O 1.314 -0.628 2.535", "O -0.064 1.294 0.707", "Mo -1.061 1.473 -0.869", "O 0.050 2.221 -2.134", "O -1.606 -0.043 -1.451", "O -2.396 2.508 -0.656", "O -2.633 -0.014 1.542", "O -2.062 0.747 2.623", "O 2.032 0.668 -2.693", "O -1.002 -2.147 1.658", "O 0.059 -2.285 -0.917", "H -0.538 -1.590 -1.258", "H -2.078 -0.849 1.553", "H -1.281 1.155 2.188", "H 0.824 1.621 -2.447", "H 2.139 0.206 -1.827", "H 1.803 -0.029 -3.328", "H -0.241 -1.747 2.123", "H 0.880 -1.790 -0.709", "H -0.658 -2.290 0.743"], "intermediate 1": ["O 1.914 0.267 1.809", "Mo 1.011 1.670 1.291", "O 0.805 2.740 2.637", "O 1.886 2.501 0.030", "O -0.682 1.130 0.674", "Mo -1.728 0.419 -0.795", "O -1.337 1.513 -2.041", "O -2.307 -1.177 -1.709", "O -3.283 0.873 -0.259", "O -1.799 -1.309 1.034", "O -1.910 -0.695 2.328", "O 2.243 0.851 -2.120", "O 0.742 -2.066 1.039", "O 0.236 -0.704 -1.267", "H 0.566 -1.284 -0.545", "H -0.893 -1.737 1.075", "H -1.489 0.178 2.161", "H 1.978 1.300 -2.938", "H 0.997 -0.134 -1.570", "H 2.195 1.543 -1.418", "H 1.261 -1.333 1.450", "H 1.172 -2.900 1.279", "H -1.578 -1.649 -2.144"], "saddle 2": ["O -0.415 2.723 1.120", "Mo -0.317 2.322 -0.576", "O -0.834 3.680 -1.515", "O 1.326 1.926 -0.989", "O -1.432 0.822 -0.930", "Mo -1.181 -0.847 -1.838", "O -0.561 -0.230 -3.308", "O -2.717 -1.491 -2.181", "O 0.150 -2.243 -1.744", "O -1.135 -1.475 0.300", "O -2.071 -0.779 1.146", "O 2.395 -0.638 -0.755", "O 0.824 1.036 2.866", "O 0.987 -1.150 1.419", "H 1.809 -1.206 -1.293", "H 0.040 -2.894 -1.030", "H -2.056 0.123 0.757", "H 1.624 -0.938 0.669", "H 2.071 0.278 -0.918", "H 0.358 1.689 2.285", "H 0.248 0.924 3.638", "H -0.036 -1.312 0.887", "H 0.923 -0.321 1.992"], "intermediate 2": ["O -2.482 -0.715 1.816", "Mo -0.981 -0.747 2.705", "O -0.453 0.892 2.987", "O -1.238 -1.532 4.226", "O 0.323 -1.699 1.721", "Mo 1.189 -1.897 0.040", "O 2.076 -3.351 0.187", "O -0.113 -2.095 -1.073", "O 1.015 0.818 -2.825", "O 2.372 -0.705 -0.967", "O 2.148 -0.187 0.387", "O -0.852 1.752 -1.305", "O 0.614 2.059 0.738", "O -2.259 -0.330 -0.894", "H 0.164 1.765 1.566", "H 1.555 0.295 -2.183", "H 1.611 1.501 -3.169", "H -0.143 1.426 -1.966", "H -1.467 0.936 -1.124", "H -0.318 1.923 -0.429", "H 1.237 1.316 0.551", "H -1.572 -1.012 -1.065", "H -2.427 -0.414 0.076"], "saddle 3": ["O 1.940 0.052 3.336", "Mo 1.412 -0.103 1.700", "O 2.524 0.945 0.612", "O 1.498 -1.769 1.197", "O -0.265 0.435 1.549", "Mo -1.821 -0.569 -0.701", "O -0.558 0.634 -1.473", "O -2.596 -1.350 -2.000", "O -2.947 0.545 -0.076", "O -1.906 -1.803 0.819", "O -2.224 -1.262 2.106", "O 2.116 0.432 -1.958", "O -0.415 2.802 0.100", "O -0.062 -2.062 -0.984", "H 0.568 -2.034 -0.215", "H -1.270 3.253 0.174", "H -1.511 -0.578 2.208", "H 1.131 0.397 -1.882", "H 2.389 -0.476 -2.161", "H 2.446 0.772 -0.379", "H -0.503 1.520 -1.014", "H 0.475 -1.907 -1.777", "H -0.419 2.129 0.816"], "the products' complex": ["O 1.866 -2.687 2.209", "Mo 0.871 -1.557 1.372", "O 0.901 -1.901 -0.359", "O -0.883 -1.716 2.008", "O 1.451 0.075 1.629", "Mo -1.787 1.663 -0.068", "O -1.010 1.384 -1.602", "O -2.717 3.090 -0.129", "O -0.357 2.091 1.088", "O -3.046 0.169 -0.062", "O -2.409 0.296 1.251", "O -1.817 -2.068 -1.394", "O 2.748 1.413 -0.393", "O 1.204 0.095 -1.936", "H -1.513 -0.996 1.696", "H 0.269 1.370 1.352", "H 0.316 0.586 -1.871", "H -0.901 -2.051 -1.056", "H -2.252 -1.318 -0.940", "H 2.418 0.987 0.434", "H 3.684 1.167 -0.457", "H 1.084 -0.752 -1.372", "H 1.880 0.662 -1.399"]}, "notes_on_the_results": {"doubts": ["For saddle 1: the surface is so flat that the vibrations don't confirm it as a saddle."]}, "run_times": ["search by a learned potential (OrbMol-v2) plus a model of solvation, 7 runs (11 to 23 atoms): 103 to 1,959 s each on 16 vCPUs (AMD EPYC).", "convergence of saddles, with the descents to their ends, by B3LYP-D4 in C-PCM water, in PySCF, 13 runs (23 atoms): 787 to 1,838 s each on 16 vCPUs (AMD EPYC, Intel Xeon).", "relaxation of the lowest candidates by B3LYP-D4 in C-PCM water, in PySCF, 11 runs (23 atoms): 118 to 858 s each on 16 vCPUs (AMD EPYC, Intel Xeon).", "vibrations by B3LYP-D4 in C-PCM water, in PySCF, 10 runs (23 atoms): 468 to 1,028 s each on 32 vCPUs (AMD EPYC, Intel Xeon).", "def2-TZVPD single points in PySCF, in four functionals in SMD water, and in ωB97M-V also in C-PCM and a vacuum, 21 runs (23 atoms): 818 to 1,411 s each on 8 vCPUs (AMD EPYC, Intel Xeon).", "relaxation of the lowest candidates by B3LYP-D4 in C-PCM water, in PySCF (11 atoms): 548 s on 8 vCPUs (Intel Xeon).", "vibrations by B3LYP-D4 in C-PCM water, in PySCF (11 atoms): 165 s on 16 vCPUs (AMD EPYC).", "relaxation of the lowest candidates by B3LYP-D4 in C-PCM water, in PySCF, 5 runs (4 to 12 atoms): 19 to 172 s each on 4 vCPUs (AMD EPYC).", "vibrations by B3LYP-D4 in C-PCM water, in PySCF, 5 runs (4 to 12 atoms): 13 to 174 s each on 4 vCPUs (AMD EPYC, Intel Xeon).", "search by a learned potential (OrbMol-v2) plus a model of solvation, with no result as it stopped with an error: 42 s on 16 vCPUs (Intel Xeon).", "def2-TZVPD single points in PySCF, in four functionals in SMD water, and in ωB97M-V also in C-PCM and a vacuum, 6 runs (4 to 12 atoms): 22 to 608 s each on 4 vCPUs (AMD EPYC, Intel Xeon).", "search by a learned potential (OrbMol-v2) plus a model of solvation, 3 runs (4 to 8 atoms): 60 to 172 s each on 4 vCPUs (AMD EPYC)."]}